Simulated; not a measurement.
{"formula": "MnNi2Pd6", "space_group": "C2/m", "property": "relaxed structure and formation energy", "method": {"name": "r²SCAN", "program": "dft", "known_error": "On magnetic metals in our tests, it missed measured formation enthalpies by 0.08 eV per atom and volumes by 2% on average. Its competing phases and elements may have used any of our builds. Put on one zero, their energies agreed within 0.13 meV per atom in nine of ten, but about one magnetic run in fifty ended in another state."}, "notes": ["A learned potential took the relaxation's first steps, and DFT finished it. No distortion of lower symmetry was looked for, except any that an order of spins or orbitals brings, so the crystal may be unstable against one.", "The hull is built from a list of measured and predicted phases of these elements, in the same method. Most of those were relaxed by a learned potential and then loosely by DFT, which in a few left the potential's cell as it was.", "In our tests the cohesive energies of 22 transition metals missed by 0.4 eV per atom on average, and a compound carries its elements' errors in proportion.", "The states at the Fermi level are averaged over about 0.1 eV.", "A label such as Pd1 counts that element's sites, in the structure's order.", "The formation energy is relative to antiferromagnetic δ-Mn (lower in r²SCAN than its usual form), ferromagnetic fcc Ni and fcc Pd (ferromagnetic in r²SCAN, unlike the real metal; the moments lower that metal by about 10 meV per Pd atom).", "Our list of phases has no other structure of this formula, so none was compared.", "r²SCAN can give a metal moments that are too large, or that the real one lacks, and can choose the wrong order."], "values": {"formation_energy_eV_per_atom": -0.136, "energy_above_hull_meV_per_atom": 41, "cohesive_energy_eV_per_atom": 4.26, "band_gap_eV": 0.0, "states_at_fermi_level_per_eV_per_atom": 0.55, "unenhanced_sommerfeld_coefficient_mJ_per_K2_per_mol_of_atoms": 1.29, "density_g_per_cm3": 10.6, "volume_Å3_per_atom": 14.11, "magnetic_order": "ferromagnetic", "kind_of_order_is_decided_in_this_method": true, "net_moment_μB_per_formula_unit": 7.77, "dimensions_of_bonding": 3, "is_polar": false, "nearest_neighbours_Å": {"Mn–Pd": 2.6, "Ni–Pd": 2.63}, "neighbours": {"Mn": "8 Pd (2 at 2.60, 4 at 2.66 and 2 at 2.72 Å) and 4 Ni at 2.80 Å [cuboctahedron]", "Ni": "10 Pd at 2.63 to 2.74 Å and 2 Mn at 2.80 Å [cuboctahedron]", "Pd1": "1 Mn at 2.60 Å, 3 Ni (2 at 2.64 and 1 at 2.69 Å) and 8 Pd at 2.69 to 2.85 Å [cuboctahedron]", "Pd2": "3 Ni (1 at 2.63 and 2 at 2.71 Å) and 9 Pd at 2.69 to 2.79 Å [cuboctahedron]", "Pd3": "3 Mn (2 at 2.66 and 1 at 2.72 Å), 4 Ni (1 at 2.67, 1 at 2.73 and 2 at 2.74 Å) and 5 Pd (2 at 2.71 and 3 at 2.74 Å) [cuboctahedron]"}, "shortest_distances_of_other_pairs_Å": {"Mn–Mn": 3.89, "Ni–Ni": 3.89}, "lowest_mixture_of_other_formulas": [{"formula": "MnPd5", "space_group": "Cmmm", "share_of_atoms": 0.667, "formation_energy_eV_per_atom": -0.261, "structure_is_by_analogy": true}, {"formula": "Ni", "share_of_atoms": 0.185}, {"formula": "NiPd3", "space_group": "P4/mmm", "share_of_atoms": 0.148, "formation_energy_eV_per_atom": -0.023, "structure_is_by_analogy": true}], "energy_above_that_mixture_meV_per_atom": 41}, "structure": {"cell": {"a": 8.435, "b": 3.893, "c": 8.044, "beta": 105.98}, "sites": [["Mn", "2a", 0, 0, 0], ["Ni", "4i", 0.3292, 0, 0.7703], ["Pd", "4i", 0.0028, 0, 0.3234], ["Pd", "4i", 0.3334, 0, 0.4442], ["Pd", "4i", 0.3355, 0, 0.1041]], "relaxed_in": "r²SCAN", "before_relaxation": {"source": "a calculated one from the Alexandria database", "space_group": "C2/m", "cell": {"a": 8.545, "b": 3.9, "c": 8.134, "beta": 106.89}, "sites": [["Mn", "2a", 0, 0, 0], ["Ni", "4i", 0.3324, 0, 0.7768], ["Pd", "4i", 0.0007, 0, 0.3232], ["Pd", "4i", 0.3326, 0, 0.4438], ["Pd", "4i", 0.3345, 0, 0.1061]]}}, "run_times": {"relaxation_and_ground_state": ["The learned potential PET-OMat, first guess at the structure, which DFT may not use (9 atoms): 7 s on 4 vCPUs (Intel Xeon).", "r²SCAN single point (9 atoms, 72 k-points, spin-polarised): 21 s on 4 vCPUs (Intel Xeon).", "r²SCAN single point, 14 runs (spin-polarised): from 8 s (9 atoms, 300 k-points, light settings) to 1.9 min (18 atoms, 400 k-points) on 16 vCPUs, summing to 6.2 min.", "r²SCAN relaxation, 2 runs (spin-polarised, 5 steps): 32 s (9 atoms, 300 k-points) and 42 s (18 atoms, 160 k-points) on 16 vCPUs (Intel Xeon).", "r²SCAN single point with band energies, 2 runs (9 atoms, 768 k-points, bands at 274 k-points, spin-polarised): 40 to 55 s each on 16 vCPUs.", "Together these used 2.4 vCPU-hours."]}}